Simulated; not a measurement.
{"formula": "Cs3Pa2UAs6", "space_group": "C2/m", "property": "magnetic ground state among collinear orders", "method": {"name": "r²SCAN+rVV10", "program": "dft", "known_error": "On compounds of Ce, Yb and the actinides in our tests, it told rightly whether a magnet has a net moment or is an antiferromagnet in 29 of 41, and gave moments to 30 of 43 that have no magnetic order. Its competing phases and elements may have used any of our builds. Put on one zero, their energies agreed within 0.13 meV per atom in nine of ten, but about one magnetic run in fifty ended in another state."}, "notes": ["The moments are spins alone, and a site's is that within a sphere whose radius is about 0.4 of its atom's shortest bond.", "A label such as As1 counts that element's sites, in the structure's order.", "The values with spin–orbit coupling rest on a further run, with no atom moved and the spins started along c. All the others leave it out. A small change in an actinide's spin doesn't show that the coupling matters little.", "Few compounds of Pa have been made, so a missing competing phase is likelier than usual.", "A partly filled 5f shell has several states in r²SCAN, and a calculation can end in one that is up to 0.1 eV per atom above the lowest, with another gap and another ranking of the magnetic orders.", "The moments on uranium are the spins alone, without the orbital moment, which opposes the spin and is usually as large or larger. The real moments on uranium, and their order, may be quite different, or they may vanish."], "caution": "Some of these results are doubtful; see the notes after them.", "structure": {"cell": {"a": 7.391, "b": 12.802, "c": 8.658, "beta": 106.53}, "sites": [["Cs", "2a", 0, 0, 0], ["Cs", "4g", 0, 0.333, 0], ["Pa", "4h", 0, 0.1667, 0.5], ["U", "2d", 0, 0.5, 0.5], ["As", "4i", 0.2254, 0, 0.6717], ["As", "8j", 0.2231, 0.3341, 0.6716]], "relaxed_in": "r²SCAN+rVV10", "starting_structure": "a calculated one from the Alexandria database"}, "values": {"magnetic_order": "antiferromagnetic", "kind_of_order_is_decided_in_this_method": false, "net_moment_μB_per_formula_unit": 0.0, "site_moments_μB": {"Pa": [0.09, -0.09], "U": [1.58, -1.58], "As1": [0.05, -0.05], "As2": [0.05, -0.05]}, "with_spin_orbit": {"sizes_of_spin_moments_μB": {"U": 1.4}}, "without_it_on_the_same_k_points": {"sizes_of_spin_moments_μB": {"U": 1.58}}, "list_of_orders": [{"order": "the ground state's order (spins opposed in none of the U–U pairs at 7.39 Å and all at 8.66 Å)", "energy_meV_per_magnetic_atom": -0.5}, {"order": "parallel spins", "energy_meV_per_magnetic_atom": 0}, {"order": "spins opposed in 2/3 of the U–U pairs at 7.39 Å and none at 8.66 Å", "energy_meV_per_magnetic_atom": 1.2}, {"order": "spins opposed in 2/3 of the U–U pairs at 7.39 Å and all at 8.66 Å", "energy_meV_per_magnetic_atom": 1.4}]}, "ground_state": {"method": "r²SCAN+rVV10", "program": "dft", "energy_above_hull_meV_per_atom": 23}, "notes_on_the_results": {"notes": ["By their coarse meshes of k-points, the list's energies can be several meV off.", "The magnetic order is undecided, since the lowest states are too close to rank with confidence. One of them has a net moment of 1.0 μB per formula unit, and the values are for another. Spins are parallel out to 7.39 Å, and opposed in all of the U–U pairs at 8.66 Å and in all at 9.65 Å. The spins form alternating (001) layers, 8.3 Å apart. With its spins parallel, the net moment is 1.00 μB per formula unit, which counts the spin outside the spheres too.", "This is the lowest state found from seven collinear starts. The list's distances and energies, per U, are from rougher runs with fewer k-points, on the structure relaxed from parallel spins. With the full k-points, and relaxed only where that promised a gain, this state lies 0.4 meV per U below parallel spins. Relaxing this order promised next to no gain, so its structure is the one to which the parallel start relaxed. The gap depends on the order: in r²SCAN+rVV10 and on the same k-points, another state, with a net moment of 1.0 μB per formula unit, has a gap that is 0.06 eV narrower. The list leaves out the state without moments, which lies at +698.", "The ground state's band edges weren't searched for again with spin–orbit coupling, so its gap with that may be too wide.", "At its size, the gap in r²SCAN+rVV10 is typically 20 to 40% too narrow, by our tests, and can be under half the real one."]}}